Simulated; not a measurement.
{"formula": "Mg3Ni4Ga2", "space_group": "C2/m", "property": "Bader charges", "method": {"name": "r²SCAN, with Bader's analysis of the density", "program": "our DFT code", "known_error": "In our tests on over 100 crystals, our DFT code's and VASP's mean charges of an element differed by 0.01 e in the median, and by about 0.3 e at most, in perchlorates, where our DFT code's match a calculation with all the electrons."}, "notes": ["Sites are numbered by element in the order of the structure's list, and are given only where an element's atoms differ by 0.05 e or more.", "A Bader charge is not an oxidation state: in a salt it's usually smaller, and in an alloy it also counts how the atoms share the space.", "Our own script averages the atoms' charges, and gives any maximum of the density on a bond between two like atoms of a non-metal or metalloid to those atoms.", "Electrons between the atoms, as in an electride, count as an atom's unless the density has a maximum there."], "values": {"mean_charges_e": {"Mg": 1.56, "Ni": -1.03, "Ga": -0.28}, "charges_of_unlike_sites_e": {"Ni1": -1.16, "Ni2": -0.91}, "mean_basin_volumes_Å3": {"Mg": 6.4, "Ni": 19.7, "Ga": 18.6}}, "structure": {"cell": {"a": 8.93, "b": 3.981, "c": 7.701, "beta": 98.63}, "sites": [["Mg", "2a", 0, 0, 0], ["Mg", "4i", 0.3779, 0, 0.6082], ["Ni", "4i", 0.0889, 0, 0.6329], ["Ni", "4i", 0.2721, 0, 0.9148], ["Ga", "4i", 0.3084, 0, 0.2308]], "relaxed_in": "r²SCAN", "starting_structure": "a calculated one from the Alexandria database"}, "ground_state": {"method": "r²SCAN", "program": "our DFT code", "energy_above_hull_meV_per_atom": 117, "magnetic_order": "none"}, "run_times": {"this_property": ["Our DFT code, r²SCAN single point with Bader charges (9 atoms, 675 k-points): 27 s on 16 vCPUs (Intel Xeon)."]}}